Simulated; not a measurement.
{"what": "Decomposition of NbCp(CO)4 in the gas", "formula": "NbC9H5O4", "abbreviations": {"Cp": "cyclopentadienyl, C5H5"}, "about": "The first step by which one uncharged molecule falls into two, in the gas, which competes with atomic layer deposition. Routes of several steps, chains of radicals, reactions between molecules and those on surfaces weren't searched, and any of them can be far faster. The molecule is a precursor, a co-reactant or a possible by-product of a cycle that deposits a conductor, and may never have been made. Formulas show which atoms are joined, and no multiple bonds.", "method": {"program": "The DFT code, in Gaussian basis sets, with all electrons and scalar relativity (X2C), but for the values that are marked as in plane waves.", "search": "The learned potential OrbMol-v2 searched each species' shapes, conformers and spins. It also ranked the breaking of every bond outside a ring, and the usual eliminations, in which an atom or group moves through a ring of up to six to another that then leaves. It sought the saddles of up to six with low products. DFT followed the loss of each ligand from a metal, and what the potential found likeliest of the rest. Retro-ene steps, those that break two bonds of a ring, and most within one alkyl group weren't searched.", "structures": "The lowest few forms of each low spin, and the saddles, were relaxed in PBE0-D3(BJ), which also gave the harmonic vibrations. That used x2c-TZVPPall on C and H, and the energies' basis on other atoms.", "energies": "Single points on those structures, each with a search for lower electronic states, in x2c-TZVPPall (quadruple zeta from K on) with added diffuse functions, and with no counterpoise correction. Open shells are unrestricted, and so is a singlet where that lowers it. Each species has the spin that is lowest in ωB97M-V, which is the main method, and a saddle has the molecule's. ωB97M(2) is a double hybrid, which can fail badly for a partly filled d shell.", "CCSD(T)": "On restricted Hartree–Fock orbitals, in x2c-TZVPPall, plus MP2's change on going to x2c-QZVPPall with added diffuse functions. Hf to Hg instead have cc-pwCVTZ-PP and cc-pwCVQZ-PP, with core potentials. The valence is correlated, with any shells just under it. It isn't extrapolated to a complete basis.", "plane_waves": "Four functionals that are used on metals' surfaces are shown for comparison, and enter no rate. They are PAW single points on the same structures and spins, with 10 Å or more between periodic images, and cutoffs centred on 510 or 570 eV. RPBE has no dispersion, and optB88-vdW is close kin to rev-vdW-DF2, so their agreement shows little.", "thermal_terms": "An ideal gas of rigid rotors with unscaled harmonic vibrations, in one conformer. The entropy of modes under about 100 cm⁻¹ is damped by Grimme's formula. All the methods share these terms, and the spin–orbit shift.", "charges_and_bond_orders": "Intrinsic charges come from the DFT code's own form of intrinsic atomic orbitals, and bond orders are Wiberg–Mayer indices in similar orbitals.", "rates": "A channel with a saddle has transition-state theory's rate, with no tunnelling. One without is a rough ceiling, as no path was calculated: the equilibrium constant, times the rate at which its products would rejoin at every collision of hard spheres 5 Å across. That ceiling and kT/h cap every channel. A barrier to rejoining, a change of spin or the need to line up can make the real rate lower by powers of ten. Each is then slowed to 100 Pa of N2 by Lindemann and Hinshelwood's formula, with strong collisions and harmonic states. They're forward rates alone, and an error of 10 kJ/mol changes one 8-fold at 300 °C. The shared entropies' error can be tenfold too, and isn't in the spread."}, "check_against_measurements": "On 25 measured binding enthalpies of neutral ligands (mostly CO on transition metals, and amines and ethers on group 13), ωB97M-V is off by a mean of 13 kJ/mol (12%), and misses the marks that were set beforehand. On 30 measured transition metals' bond enthalpies (nearly all to F, Cl or methyl, and none of them to Zr or Hf), ωB97M-V is off by a mean of 18 kJ/mol (4.8%), and passes the marks that were set beforehand. Those had too few cases like this molecule's fastest channel to check it. Against 5 measured rates of silanes' and aluminium alkyls' eliminations at high pressure, the rates were off by a mean factor of 18.1 in ωB97M-V, 19.8 in PBE0-D3(BJ) and 86.0 in r²SCAN-D4. As free-energy barriers, in ωB97M-V, 8 differences between them of over 0.2 eV (0.68 on average) were 29% off, and 100% had the right sign. So ωB97M-V missed our pass mark (tenfold, with differences under 50% off and 85% right in sign). No transition metal's rate was checked, nor the slowing at low pressure.", "searched": {"starts_of_the_molecule": 66, "channels_ranked_by_the_learned_potential": 6, "saddles_sought": 0, "saddles_that_it_found": 0}, "doubts": ["Some of these results are doubtful; see the notes after them."], "channels": [{"reaction": "NbCp(CO)4 → NbCp(CO)3 + CO", "how": "a ligand leaves the metal", "products_less_the_molecule": {"enthalpy_at_298_K_kJ_per_mol": {"ωB97M-V": 162.9, "PBE0-D3(BJ)": 204.3, "r²SCAN-D4": 213.8, "ωB97M(2)": 195.0, "CCSD(T)": 188.7}, "agreement": "They agree on its sign, and span 51 kJ/mol, or 31% of ωB97M-V's.", "the_same_in_plane_waves": {"rev-vdW-DF2": 219.3, "r²SCAN+rVV10": 215.5, "optB88-vdW": 212.5, "RPBE": 179.5}, "spin–orbit_shift_within_those_kJ_per_mol (self-consistent two-component PBE0's)": -0.1, "PBE0-D3(BJ)_entropy_at_298_K_and_1_bar_J_per_mol_K": 182}, "spin": "Reaching the products' lowest spins needs a change of spin, whose crossing wasn't calculated.", "ceiling_on_the_forward_rate_at_300_°C": {"log10_per_s_in_100_Pa_of_N2": {"ωB97M-V": 4.4, "PBE0-D3(BJ)": 0.7, "r²SCAN-D4": -0.1, "ωB97M(2)": 1.6, "CCSD(T)": 2.2}, "in_ωB97M-V": {"at_high_pressure": {"log10_per_s": 4.5, "Arrhenius_energy_kJ_per_mol": 160, "log10_of_the_prefactor_per_s": 19.1}, "log10_of_the_share_of_10_Pa_of_this_reactant_that_this_step_alone_would_split_at_equilibrium": -0.7}}}, {"reaction": "NbCp(CO)4 → Nb(CO)4 + Cp", "how": "a ligand leaves the metal", "products_less_the_molecule": {"enthalpy_at_298_K_kJ_per_mol": {"ωB97M-V": 468.4, "PBE0-D3(BJ)": 455.4, "r²SCAN-D4": 436.9, "ωB97M(2)": 498.8, "CCSD(T)": 482.2}, "agreement": "They agree on its sign, and span 62 kJ/mol, or 13% of ωB97M-V's.", "the_same_in_plane_waves": {"rev-vdW-DF2": 445.4, "r²SCAN+rVV10": 445.3, "optB88-vdW": 434.7, "RPBE": 371.5}, "spin–orbit_shift_within_those_kJ_per_mol (self-consistent two-component PBE0's)": -0.2, "PBE0-D3(BJ)_entropy_at_298_K_and_1_bar_J_per_mol_K": 212}, "ceiling_on_the_forward_rate_at_300_°C": {"log10_per_s_in_100_Pa_of_N2": {"ωB97M-V": -21.9, "PBE0-D3(BJ)": -20.7, "r²SCAN-D4": -19.0, "ωB97M(2)": -24.6, "CCSD(T)": -23.1}, "in_ωB97M-V": {"at_high_pressure": {"log10_per_s": -21.9, "Arrhenius_energy_kJ_per_mol": 466, "log10_of_the_prefactor_per_s": 20.6}, "log10_of_the_share_of_10_Pa_of_this_reactant_that_this_step_alone_would_split_at_equilibrium": -13.8}}}], "these_channels_together": {"conditions": "10 Pa of the vapour in 100 Pa of N2. In ωB97M-V at 300 °C the fastest is NbCp(CO)4 → NbCp(CO)3 + CO, which has only a ceiling. It's for single molecules, with no oligomer counted.", "fastest_of_them_at_300_°C": "the same in every method", "log10_of_the_ceiling_on_the_forward_rate_per_s": {"100 °C": {"ωB97M-V": -3.3, "PBE0-D3(BJ)": -9.1, "r²SCAN-D4": -10.5, "ωB97M(2)": -7.8, "CCSD(T)": -7.0}, "200 °C": {"ωB97M-V": 1.4, "PBE0-D3(BJ)": -3.1, "r²SCAN-D4": -4.2, "ωB97M(2)": -2.1, "CCSD(T)": -1.4}, "300 °C": {"ωB97M-V": 4.4, "PBE0-D3(BJ)": 0.7, "r²SCAN-D4": -0.1, "ωB97M(2)": 1.6, "CCSD(T)": 2.2}, "400 °C": {"ωB97M-V": 5.9, "PBE0-D3(BJ)": 3.5, "r²SCAN-D4": 2.7, "ωB97M(2)": 4.2, "CCSD(T)": 4.6}}, "spread_across_methods_in_powers_of_ten": {"100 °C": 7.1, "200 °C": 5.6, "300 °C": 4.5, "400 °C": 3.2}, "°C_at_which_the_ceiling_on_the_forward_rate_reaches_0.01_per_s": {"ωB97M-V": 125, "PBE0-D3(BJ)": 225, "r²SCAN-D4": 250, "ωB97M(2)": 205, "CCSD(T)": 185}, "°C_at_which_NbCp(CO)4 → NbCp(CO)3 + CO_alone_would_split_1%_of_10_Pa_of_its_reactant_at_equilibrium": {"ωB97M-V": 210, "PBE0-D3(BJ)": 335, "r²SCAN-D4": 365, "ωB97M(2)": 310, "CCSD(T)": 290}}, "species": [{"species": "NbCp(CO)4", "spin_in_ωB97M-V": "singlet", "spins_relaxed_in_DFT": ["singlet", "triplet"], "in_PBE0-D3(BJ)": {"ligands": [{"ligand": "Cp", "count": 1, "distances_Å": {"Nb–C": [2.401, 2.402, 2.429, 2.431, 2.446]}, "summed_bond_order": 1.13, "intrinsic_charge_e": -0.26}, {"ligand": "CO", "count": 4, "distances_Å": {"Nb–C": [2.069]}, "summed_bond_order": 0.91, "intrinsic_charge_e": -0.06}], "centre's_charge_e": {"intrinsic": 0.48, "Bader": 1.64}, "dipole_moment_D": 4.04, "highest_filled_level_eV": -6.12, "orbital_gap_eV": 4.48, "zero_point_energy_kJ_per_mol": 309.3, "entropy_at_298_K_J_per_mol_K": 493, "atoms_Å": "Nb 0.000 0.000 0.000; C -0.902 1.179 1.945; H -1.954 1.129 2.182; C 0.095 0.293 2.411; H -0.062 -0.543 3.075; C 1.336 0.705 1.868; H 2.294 0.248 2.058; C 1.101 1.850 1.064; H 1.849 2.419 0.534; C -0.284 2.139 1.114; H -0.780 2.958 0.616; C 1.564 -0.564 -1.232; O 2.435 -0.870 -1.908; C -0.409 0.750 -1.887; O -0.631 1.172 -2.927; C 0.132 -2.066 0.093; O 0.209 -3.205 0.151; C -1.849 -0.752 -0.563; O -2.871 -1.164 -0.868"}}, {"species": "NbCp(CO)3", "spin_in_ωB97M-V": "triplet", "spins_relaxed_in_DFT": ["singlet", "triplet", "quintet"], "other_low_spins'_electronic_energies_over_it_kJ_per_mol": {"singlet": {"ωB97M-V": 0.4, "PBE0-D3(BJ)": -13.0, "r²SCAN-D4": -18.6, "ωB97M(2)": -18.7}}, "in_PBE0-D3(BJ)": {"ligands": [{"ligand": "Cp", "count": 1, "distances_Å": {"Nb–C": [2.431, 2.434, 2.434, 2.437, 2.438]}, "summed_bond_order": 1.1, "intrinsic_charge_e": -0.34}, {"ligand": "CO", "count": 3, "distances_Å": {"Nb–C": [2.082]}, "summed_bond_order": 0.97, "intrinsic_charge_e": -0.1}], "centre's_charge_e": {"intrinsic": 0.63, "Bader": 1.56}, "atoms_Å": "Nb 0.000 0.000 0.000; C 1.030 -2.122 -0.587; H 0.807 -3.014 -0.021; C 0.341 -1.674 -1.738; H -0.507 -2.158 -2.199; C 0.961 -0.484 -2.183; H 0.673 0.097 -3.046; C 2.040 -0.201 -1.313; H 2.720 0.633 -1.395; C 2.087 -1.218 -0.330; H 2.805 -1.292 0.472; C -1.713 1.066 -0.514; O -2.658 1.662 -0.763; C 0.406 1.697 1.136; O 0.594 2.630 1.771; C -1.120 -0.572 1.654; O -1.750 -0.853 2.568"}}, {"species": "CO", "spin_in_ωB97M-V": "singlet", "in_PBE0-D3(BJ)": {"bond_lengths_Å": {"C–O": [1.12]}, "atoms_Å": "C 0.000 0.000 0.000; O -1.112 0.001 -0.160"}}, {"species": "Nb(CO)4", "spin_in_ωB97M-V": "doublet", "spins_relaxed_in_DFT": ["doublet", "quartet", "sextet"], "in_PBE0-D3(BJ)": {"ligands": [{"ligand": "CO", "count": 2, "distances_Å": {"Nb–C": [2.018]}, "summed_bond_order": 1.16, "intrinsic_charge_e": -0.06}, {"ligand": "CO", "count": 2, "distances_Å": {"Nb–C": [2.113]}, "summed_bond_order": 0.83, "intrinsic_charge_e": -0.1}], "centre's_charge_e": {"intrinsic": 0.33, "Bader": 1.41}, "atoms_Å": "Nb 0.000 0.000 0.000; C 0.584 -0.487 1.870; O 0.877 -0.785 2.939; C 1.738 -0.745 -0.943; O 2.653 -1.249 -1.404; C -0.469 -1.963 0.006; O -0.695 -3.088 0.026; C -1.733 0.618 1.039; O -2.639 0.881 1.684"}}, {"species": "Cp", "spin_in_ωB97M-V": "doublet", "in_PBE0-D3(BJ)": {"bond_lengths_Å": {"C–H": [1.08], "C–C": [1.36, 1.37, 1.42, 1.44, 1.47]}, "atoms_Å": "C 0.000 0.000 0.000; H 0.212 0.166 -1.048; C 0.111 0.969 1.029; H 0.420 1.994 0.902; C -0.247 0.355 2.200; H -0.275 0.806 3.182; C -0.596 -1.044 1.906; H -0.916 -1.769 2.640; C -0.442 -1.245 0.572; H -0.614 -2.160 0.027"}}], "relaxed_again_in_plane_waves": {"method": "From the same search, relaxed in rev-vdW-DF2 with the spin held, and with vibrations by finite differences. Its entropy is harmonic, at 1 bar, with softer modes raised to 50 cm⁻¹.", "species": [{"species": "NbCp(CO)4", "in_rev-vdW-DF2": {"spin": "singlet", "entropy_at_298_K_J_per_mol_K": 512, "wavenumbers_cm⁻¹_(imaginary_as_negative)": "-5 72 76 76 81 90 90 90 307 315 317 356 398 408 415 416 446 459 459 533 533 538 547 606 607 782 796 800 824 827 876 890 1001 1001 1050 1052 1111 1248 1346 1355 1420 1421 1934 1934 1937 2021 3136 3138 3150 3150 3160"}}]}, "notes_on_the_results": {"doubts": ["The fastest channel, NbCp(CO)4 → NbCp(CO)3 + CO, needs a change of spin, so its real rate may be lower by many powers of ten.", "ωB97M-V's energy of NbCp(CO)4 → NbCp(CO)3 + CO is 26 kJ/mol below CCSD(T)'s 198 (both electronic), so the main value is unsure.", "The methods disagree on the spin of NbCp(CO)3: the singlet is lower in PBE0-D3(BJ) and r²SCAN-D4 and ωB97M(2). Every value is for the triplet."]}, "run_times": ["search over shapes, conformers and spins, with the learned potential OrbMol-v2, 5 runs (2 to 19 atoms): 9 to 253 s each on 4 vCPUs (AMD EPYC, Intel Xeon).", "rev-vdW-DF2 relaxations and vibrations in plane waves, in the DFT code (19 atoms): 2,170 s on 8 vCPUs (AMD EPYC).", "single points in four functionals in plane waves, in the DFT code, 6 runs (2 to 19 atoms): 57 to 309 s each on 8 vCPUs (AMD EPYC).", "PBE0-D3(BJ) relaxations and vibrations, in the DFT code, 2 runs (17 to 19 atoms): 936 to 5,766 s each on 8 vCPUs (AMD EPYC).", "single points in four functionals, with PBE0's charges and bond orders, in the DFT code, 3 runs (17 to 19 atoms): 268 to 824 s each on 8 vCPUs (AMD EPYC).", "survey of the ways to fall apart, with the learned potential OrbMol-v2 (19 atoms): 151 s on 4 vCPUs (AMD EPYC).", "PBE0 single points without and with spin–orbit coupling, in the DFT code, 2 runs (17 to 19 atoms): 27 to 185 s each on 8 vCPUs (AMD EPYC).", "CCSD(T) in a triple-zeta basis, and MP2 in a quadruple-zeta one, in the DFT code, 2 runs (17 to 19 atoms): 38 to 165 s each on one H200.", "PBE0-D3(BJ) relaxations and vibrations, in the DFT code, 3 runs (2 to 10 atoms): 9 to 2,977 s each on 4 vCPUs (AMD EPYC).", "single points in four functionals, with PBE0's charges and bond orders, in the DFT code, 3 runs (2 to 10 atoms): 7 to 356 s each on 4 vCPUs (AMD EPYC).", "PBE0 single points without and with spin–orbit coupling, in the DFT code, 3 runs (2 to 10 atoms): 4 to 116 s each on 4 vCPUs (AMD EPYC).", "CCSD(T) in a triple-zeta basis, and MP2 in a quadruple-zeta one, in the DFT code (2 atoms): 4 s on 4 vCPUs (AMD EPYC).", "CCSD(T) in a triple-zeta basis, and MP2 in a quadruple-zeta one, in the DFT code (9 atoms): 2,493 s on 16 vCPUs (AMD EPYC).", "CCSD(T) in a triple-zeta basis, and MP2 in a quadruple-zeta one, in the DFT code (10 atoms): 84 s on 8 vCPUs (AMD EPYC)."]}